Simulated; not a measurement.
{"formula": "LaCoN3", "space_group": "C2/m", "property": "band gap under pressure", "method": {"name": "r²SCAN, from cells of slightly less and more volume with the shape and atoms relaxed, at 0 K", "program": "dft", "known_error": "In our tests of r²SCAN on nine mostly stiff crystals without moments, the gap's dE/d ln V was on average 1.0 eV from the measured one and its dE/dP 7 meV per GPa, though a soft crystal's error per GPa can be many times that."}, "notes": ["The remaining notes are on the crystal's structure and ground state.", "r²SCAN puts the magnetic metals Cr, Fe and Co too low in energy beside many of their compounds, so this crystal's energy above the hull may be too high."], "caution": "Some of these results are doubtful; see the notes after them.", "structure": {"cell": {"a": 10.707, "b": 4.047, "c": 7.445, "beta": 103.04}, "sites": [["La", "4i", 0.1645, 0, 0.2996], ["Co", "4i", 0.4587, 0, 0.3457], ["N", "4i", 0.3506, 0, 0.9617], ["N", "4i", 0.3669, 0, 0.5266], ["N", "4i", 0.3943, 0, 0.1207]], "relaxed_in": "r²SCAN", "starting_structure": "a calculated one from the Materials Project"}, "values": {"gap_slope_with_pressure_meV_per_GPa": -6.5, "gap_slope_with_log_volume_eV": 0.52, "least_direct_gap_slope_with_log_volume_eV": 0.7, "hydrostatic_bulk_modulus_GPa": 79.9}, "ground_state": {"method": "r²SCAN", "program": "dft", "energy_above_hull_meV_per_atom": 36, "band_gap_eV": 0.68, "magnetic_order": "none"}, "notes_on_the_results": {"notes": ["With 2% less and more volume (steps of 0.02 in ln V), and the shape and atoms relaxed, the pressure changes by +1.68 and −1.51 GPa, which is a bulk modulus of 79.9 GPa. Each 1% of volume changes a by 0.30%, b by 0.49% and c by 0.19%, and the angles too.", "The r²SCAN gap changes by −11 meV when squeezed and by +10 meV when stretched, so dE/d ln V is 0.52 eV and dE/dP is −6.5 meV per GPa.", "The least direct gap changes by −13 meV when squeezed and by +15 meV when stretched, so its dE/d ln V is 0.70 eV and its dE/dP is −8.8 meV per GPa.", "A slope of under 1 eV in the volume is within the method's error, so even its sign is unsure.", "The remaining notes are on the crystal's structure and ground state.", "At its size, the gap in r²SCAN is typically 20 to 40% too narrow, by our tests, and can be under half the real one."]}, "run_times": {"this_property": ["r²SCAN relaxation in a fixed cell, 7 runs (10 atoms, 240 k-points): from 6 s (3 steps) to 32 s (6 steps) on 16 vCPUs, summing to 2.0 min.", "r²SCAN single point with band energies, 3 runs (10 atoms, 162 k-points, bands at 53 k-points): 24 to 25 s each on 4 vCPUs (Intel Xeon), summing to 74 s.", "Together these used 38 vCPU-minutes."]}}